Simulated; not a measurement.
{"formula": "C15H10Br2N2O2", "space_group": "P-1", "property": "refractive index and optical absorption", "method": {"name": "r²SCAN+rVV10 by independent particles, moved to HSE06's gap, without excitons, local fields, phonons or spin–orbit coupling", "program": "dft", "known_error": "In our tests on three crystals of molecules or rare-gas atoms the refractive index was 6 to 9% too high, partly because their relaxed cells are denser than the measured ones."}, "notes": ["Local fields, which are strong in a molecule or a molecular ion, would lower the index most along its bonds, and can halve the birefringence, though they hardly changed a carbonate's.", "The onsets rest on HSE06's gap, which is too narrow in such crystals, and leave out excitons, which lower a real edge and so take back much of that error, or reverse it. In our two tests, that gap lay 0.3 and 0.4 eV above the measured edge of absorption.", "Coordinates of k are in the reciprocal axes of the conventional cell.", "The remaining notes are on the crystal's structure and ground state.", "In a crystal of molecules, the gap in r²SCAN+rVV10 was typically 35 to 45% narrower than by G₀W₀ in our tests."], "values": {"refractive_index_at_long_wavelengths": 1.92, "electronic_permittivity": 3.68, "refractive_index_at_589_nm": 2.05, "refractive_index_at_589_nm_by_polarisation": {"at 16° from a": 1.58, "at 32° from b": 2.02, "at 28° from c": 2.46}, "birefringence_at_long_wavelengths": 0.675, "birefringence_at_589_nm": 0.882, "abbe_number": 6.8, "onset_of_direct_absorption_at_1_per_μm_eV": 2.84, "onset_above_band_gap_eV": 0.01, "onset_of_direct_absorption_at_10_per_μm_eV": 3.07, "direct_absorption_at_589_nm_per_μm": 0, "efficiency_of_an_ideal_solar_cell_0.5_μm_thick_by_direct_absorption_percent": 5.9}, "structure": {"cell": {"a": 6.919, "b": 9.922, "c": 10.601, "alpha": 83.06, "beta": 77.84, "gamma": 78.03}, "sites": [["C", "2i", 0.0509, 0.3393, 0.1589], ["C", "2i", 0.1609, 0.596, 0.7847], ["C", "2i", 0.1447, 0.1809, 0.0114], ["C", "2i", 0.1622, 0.1793, 0.7754], ["C", "2i", 0.1705, 0.1142, 0.1281], ["C", "2i", 0.195, 0.1136, 0.8962], ["C", "2i", 0.2158, 0.1005, 0.6714], ["C", "2i", 0.2092, 0.4209, 0.1644], ["C", "2i", 0.2537, 0.9725, 0.1426], ["C", "2i", 0.2808, 0.9696, 0.9046], ["C", "2i", 0.2826, 0.9006, 0.262], ["C", "2i", 0.3035, 0.9598, 0.6867], ["C", "2i", 0.3102, 0.8987, 0.0287], ["C", "2i", 0.365, 0.7626, 0.2616], ["C", "2i", 0.418, 0.697, 0.1457], ["H", "2i", 0.0943, 0.2878, 0.7664], ["H", "2i", 0.1725, 0.5838, 0.6823], ["H", "2i", 0.181, 0.519, 0.1065], ["H", "2i", 0.1966, 0.494, 0.835], ["H", "2i", 0.2017, 0.4412, 0.2646], ["H", "2i", 0.2656, 0.6603, 0.796], ["H", "2i", 0.2402, 0.9539, 0.3498], ["H", "2i", 0.3467, 0.8978, 0.6039], ["H", "2i", 0.3586, 0.3629, 0.1266], ["H", "2i", 0.4841, 0.5878, 0.1461], ["O", "2i", 0.0616, 0.3159, 0.0231], ["O", "2i", 0.1017, 0.2013, 0.2236], ["N", "2i", 0.3348, 0.8972, 0.7994], ["N", "2i", 0.3903, 0.7631, 0.0336], ["Br", "2i", 0.1679, 0.1754, 0.5058], ["Br", "2i", 0.4114, 0.6562, 0.4168]], "relaxed_in": "r²SCAN+rVV10", "starting_structure": "a measured one from the Crystallography Open Database"}, "ground_state": {"method": "r²SCAN+rVV10", "program": "dft", "energy_above_hull_meV_per_atom": 321, "magnetic_order": "none"}, "notes_on_the_results": {"notes": ["Every transition is moved up by 0.73 eV, which makes the least direct gap 2.84 eV, as in HSE06. That is also its band gap, to within 0.02 eV.", "The transition across r²SCAN+rVV10's least direct gap, at a point near k = (−0.05, 0.44, 0.25), is weak: its Kane energy 2|p|²/m is 0.08 eV, as a mean over polarisations. The first transition at that point whose mean Kane energy is 1 eV or more lies 0.39 eV higher.", "Some polarisation reaches 1 per μm at 2.84 eV, and at 3.17 eV all of them do, a spread of 0.33 eV. The first polarisation lies at 44° from b and the last at 11° from a, 56° apart.", "Up to 10 eV, the mean ε₂, smoothed by 0.1 eV, has 7 peaks, of which the lowest in energy and the most prominent are 3.9 at 3.3 eV, 6.9 at 4.4 eV, 2.5 at 5.5 eV and 1.8 at 7.7 eV.", "Sunlight (AM1.5G) offers 2.9 mA/cm² above the band gap of 2.83 eV, of which a film 500 nm thick on a mirror, with no reflection at its front, absorbs 2.5. With only the radiative loss of a perfect absorber with that gap, a film's efficiency would be 5.9%."]}, "run_times": {"this_property": ["HSE06 single point with band energies (62 atoms, 18 k-points, bands at 8 k-points): 37 s on 32 vCPUs (AMD EPYC).", "r²SCAN+rVV10 single point with independent-particle optics (62 atoms, 32 k-points, 266 bands, k·p interpolation between the k-points): 60 s on 16 vCPUs (AMD EPYC).", "r²SCAN+rVV10 single point with independent-particle optics (62 atoms, 32 k-points, 1 k-point for the optics, 83 empty bands): 41 s on 16 vCPUs (Intel Xeon).", "Together these used 47 vCPU-minutes."]}}